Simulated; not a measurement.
{"property": "segregation of a dopant, solute or vacancy to a planar fault", "host": "Au", "host_structure": "fcc", "fault": "coherent twin boundary on (1 1 1)", "guest": "Cd on a site of Au", "series": ["Guests on sites of Au at the coherent twin boundary on (1 1 1) in fcc Au"], "definition": "A segregation energy is that of the cell with the guest at a site, less that with it at the reference, 7.2 Å from the fault's middle. A negative one means that the fault binds the guest.", "method": "r²SCAN in VASP 6.6.1, with plane waves and PAW, in a fixed periodic cell of 168 sites, in which the faults lie 17 Å apart and the guest 10.1 Å from its images. The learned potential PET-MAD, which knows no charge, relaxed 12 starts, with the guest or its neighbours pushed off each site. r²SCAN relaxed every atom, from each ideal site, with no shake to break a start's symmetry. It took the PAW files Au and Cd, and our own optimiser moved the atoms. Any Bader charges are critic2's, on VASP's grid, and any moments are within the PAW spheres. The plane waves had a cutoff of 350 eV, with Gaussian smearing of 0.2 eV, and energies are taken to zero width. It was relaxed on 4×4×1 k-points, and its energy is on 6×6×2. Each final structure was run with and without spin, on the coarser mesh, and the lower state kept. PBEsol and RPBE repeated the main sites as single points on r²SCAN's structures, at 350 and 350 eV. The structures were scaled by 0.989 for PBEsol and 1.017 for RPBE, which brings the pure host to that functional's own volume. There is no spin–orbit coupling, and no vibration or temperature. Neighbours are listed out to 3.56 Å, or to 1.22 times the nearest one's distance if that is more. The clean fault's and the perfect crystal's values are from smaller cells, with their own meshes and cutoffs.", "known_errors": "No segregation energy has been checked directly. The changes that they imply in an intrinsic fault's energy missed their check against four measured alloys of Cu and Ag, with 5 to 10% of solute: all fell, as measured, but the median error was 75% (8 mJ/m²), and the three of Cu fell too far. Wider or longer cells, or denser k-meshes, moved the energies of ten substitutional solutes in nonmagnetic elemental metals by 0.005 eV (5%) on average, and at most by 0.02. Larger cells weren't tried in compounds. A search with three times the starts and no symmetry changed one of 13 cases drawn at random, none of them an interstitial, by over 0.01 eV. That was Ni in TiN, by 0.06, which can leave its site in several directions. A metal's expansion is an estimate, corrected by the finer mesh's stress and a guessed stiffness, and can differ by 0.05 Å from its relaxed structure's. Any checks and tests that are quoted were made in another program, our DFT code, on like cells. On six nonmagnetic solutes in metals, the two programs' segregation energies differed on average by 0.005 eV (6%) in r²SCAN, and 0.006 (9%) in PBEsol and RPBE.", "segregation_energy_on_the_site_nearest_the_fault's_middle_eV": {"r2SCAN": -0.023, "PBEsol": -0.029, "RPBE": -0.022}, "agreement": "The methods agree on the sign. They span 0.007, or 28% of their mean size.", "sites": [{"height_ang": 0.0, "segregation_energy_eV": {"r2SCAN": -0.023, "PBEsol": -0.029, "RPBE": -0.022}, "r2SCAN": {"without_the_guest": {"stacking": "hexagonal", "neighbours_ang": "6 Au at 2.918, 6 Au at 2.928"}, "neighbours_ang": "6 Au at 2.923, 6 Au at 2.933", "move_off_the_site_ang": 0.0, "bader_charge_e": 0.7, "segregation_on_the_coarser_mesh_eV": -0.023}}, {"height_ang": -2.39, "segregation_energy_eV": {"r2SCAN": -0.016, "PBEsol": -0.02, "RPBE": -0.014}, "r2SCAN": {"without_the_guest": {"stacking": "cubic", "neighbours_ang": "9 Au at 2.918, 3 Au at 2.928"}, "neighbours_ang": "6 Au at 2.922, 6 Au at 2.931", "move_off_the_site_ang": 0.01, "bader_charge_e": 0.7, "segregation_on_the_coarser_mesh_eV": -0.014}}, {"height_ang": -4.78, "segregation_energy_eV": {"r2SCAN": -0.005}, "r2SCAN": {"without_the_guest": {"stacking": "cubic", "neighbours_ang": "12 Au at 2.918"}, "neighbours_ang": "6 Au at 2.921, 6 Au at 2.927", "move_off_the_site_ang": 0.0, "bader_charge_e": 0.7, "segregation_on_the_coarser_mesh_eV": -0.005}}, {"height_ang": -7.16, "role": "the reference", "stands_at_eV": 0.0, "r2SCAN": {"without_the_guest": {"stacking": "cubic", "neighbours_ang": "12 Au at 2.918"}, "neighbours_ang": "6 Au at 2.921, 6 Au at 2.927", "move_off_the_site_ang": 0.0, "bader_charge_e": 0.7}}], "change_in_the_fault's_energy_for_each_percent_of_those_sites_mJ_per_m2": {"about": "It's an estimate for dilute guests spread at random, with no segregation. One part sums the energies on the 3 atomic planes of Au nearest the fault, and is uncertain by about 0.3, from the reference alone. The other is from the clean fault's energies in our DFT code under biaxial strains of ±2%, as each per cent changes the lattice by +0.039%, taken as alike along all axes.", "r2SCAN": -0.9, "its_parts": {"from_the_sites": -1.2, "from_the_lattice": 0.3}}, "relaxation_volume_at_the_reference_from_the_cell's_pressure_r2SCAN_ang3": 2.1, "clean_fault_r2SCAN": {"energy_mJ_per_m2": 14.7, "expansion_along_the_normal_ang": 0.02, "volume_for_each_site_ang3": 17.6}, "perfect_crystal_r2SCAN": {"space_group": "Fm-3m (225)", "unstrained_cell_to_which_the_indices_refer": {"a_ang": 4.127, "b_ang": 4.127, "c_ang": 4.127, "alpha": 90.0, "beta": 90.0, "gamma": 90.0}, "bulk_modulus_at_fixed_shape_and_sites_GPa": 155}, "structures_r2SCAN": {"about": "The atoms are those nearest the guest, in Å from it, with z along the fault's normal.", "cell_ang": [[8.754, -5.054, 0.0], [0.0, 10.108, 0.0], [0.0, 0.0, 33.417]], "at_a_height_of_0.0_ang": ["Cd 0.000 0.000 0.000", "Au 1.464 2.530 0.000", "Au 2.923 0.003 0.000", "Au -1.459 -2.532 0.000", "Au 1.459 -2.532 0.000", "Au -2.923 0.003 0.000", "Au -1.464 2.530 0.000", "Au 1.462 0.844 -2.399", "Au 1.462 0.844 2.399", "Au 0.000 -1.688 -2.399", "Au 0.000 -1.688 2.399", "Au -1.462 0.844 -2.399", "Au -1.462 0.844 2.399", "Au -2.914 -1.683 -2.396", "Au -2.914 -1.683 2.396", "Au 2.914 -1.683 -2.396", "Au 2.914 -1.683 2.396", "Au 0.000 3.365 -2.396", "Au 0.000 3.365 2.396", "Au -4.375 -2.526 0.000", "Au 0.000 5.052 0.000", "Au 4.375 -2.526 0.000", "Au 1.458 -4.217 -2.399", "Au 1.458 -4.217 2.399", "Au -2.923 3.371 -2.399", "Au -2.923 3.371 2.399", "Au -1.458 -0.842 -4.784", "Au -1.458 -0.842 4.784", "Au 1.458 -0.842 -4.784", "Au 1.458 -0.842 4.784"], "at_the_reference": ["Cd 0.000 0.000 0.000", "Au 1.461 2.530 0.000", "Au 2.921 0.000 0.000", "Au -1.461 -2.530 0.000", "Au 1.461 -2.530 0.000", "Au -2.921 0.000 0.000", "Au -1.461 2.530 0.000", "Au 1.462 0.844 -2.391", "Au -1.462 -0.844 2.391", "Au 1.462 -0.844 2.391", "Au 0.000 -1.688 -2.391", "Au 0.000 1.688 2.391", "Au -1.462 0.844 -2.391", "Au 2.916 1.683 2.387", "Au -2.916 -1.683 -2.387", "Au 0.000 -3.367 2.387", "Au 2.916 -1.683 -2.387", "Au -2.916 1.683 2.387", "Au 0.000 3.367 -2.387", "Au 4.377 2.527 0.000", "Au 0.000 -5.054 0.000", "Au -4.377 2.527 0.000", "Au 2.922 -3.370 2.387", "Au 1.458 -4.215 -2.387", "Au -1.458 4.216 2.387", "Au -2.922 3.370 -2.387", "Au 1.458 0.842 4.774", "Au 0.000 -1.684 4.774", "Au -1.458 0.842 4.774", "Au -1.459 -0.842 -4.775"]}, "run_times": ["r²SCAN relaxation of the perfect crystal, in VASP (1 atoms): 424 s on 16 vCPUs (AMD EPYC).", "r²SCAN relaxation of a fault, with single points of it and of the perfect crystal, in VASP (14 atoms): 2,223 s on 32 vCPUs (AMD EPYC).", "a search of a guest's sites and forms on the learned potential PET-MAD (168 atoms): 43 s on 16 vCPUs (AMD EPYC).", "r²SCAN runs of the wide cell without a guest, in VASP, 2 runs (168 atoms): 4,364 to 20,557 s each on 32 vCPUs (AMD EPYC).", "r²SCAN relaxation and single point of a guest at one site, in VASP, 4 runs (168 atoms): 10,349 to 15,887 s each on 32 vCPUs (AMD EPYC).", "PBEsol search for the perfect crystal's volume, in VASP (1 atoms): 59 s on 16 vCPUs (Intel Xeon).", "PBEsol single points on r²SCAN's structures, in VASP, 3 runs (168 atoms): 5,881 to 9,608 s each on 32 vCPUs (AMD EPYC).", "RPBE search for the perfect crystal's volume, in VASP (1 atoms): 77 s on 16 vCPUs (Intel Xeon).", "RPBE single points on r²SCAN's structures, in VASP, 3 runs (168 atoms): 5,807 to 7,755 s each on 32 vCPUs (AMD EPYC)."]}